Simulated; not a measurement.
{"property": "core-level binding energies and their shifts (XPS)", "surface": "bare Ir(111)", "species": "O2 (oxygen), adsorbed whole. 2 of its O are each bonded to 1 Ir of the surface.", "series": ["Core levels after adsorption of light diatomic gases on bare Ir(111), changing the molecule", "Core levels after adsorption of oxidants on bare Ir(111), changing the oxidant", "Core levels after adsorption of O2 on the close-packed faces of bare metals, changing the metal"], "slab": "The slab was cut from the bulk crystal, with 4 atomic layers. The lowest 2 are held at the bulk's places. Here its cell has 64 Ir and 2 O in all, on 1.02 nm², which makes 0.98 of the added species per nm².", "definition": "A binding energy is the energy that takes one electron out of that atom's core shell, with the other electrons relaxed and the nuclei held, as in the main line of an X-ray photoelectron spectrum (XPS). It counts from the Fermi level. For a shift from a gas, the clean face's work function is added. A shift is this line less the other, so that a positive one is a higher binding energy. Its initial-state part is the change in the depth of the shell's Kohn–Sham level without a hole, and its final-state part is the rest, which is negative where the hole is better screened. Satellites, multiplets and vibrations are left out.", "method": "Plane-wave PAW DFT in VASP 6.6.1, in r²SCAN, RPBE and PBEsol, all on that one structure, with a cutoff of 450 eV, real-space projectors, Gaussian smearing of 0.15 eV, a shifted 3×3 mesh, and the Coulomb kernel cut off across the vacuum. The PAW files are Ir and O. Each energy is the difference of two self-consistent total energies, with and without the hole (ΔSCF). The hole is spherical and has no spin, and the rest of the core is frozen. The runs have no spin. The electron goes to the Fermi level. Our own classical correction, for a charge and its mirror image with the calculated dipole, takes out the repulsion of the hole's periodic images. Charges are Bader's, from critic2, and count the hole's own. They're only a rough guide to a shift, since a hole makes its atom's basin swell, and the border between two atoms of one element moves easily. So a species' gain of Bader electrons overstates what the hole draws from the slab, most of all where its atom is bonded to the surface. A bond here is a distance within about 0.4 Å of the sum of two covalent radii.", "scale": "The calculation gives only differences, so each functional is made to match one measured line of each element, which no shift depends on: O 1s at 539.9 eV in H2O gas (as given by Ozaki et al., 2016); Ir 4f7/2 at 60.8 eV from the Fermi level in iridium (as given by the X-Ray Data Booklet).", "known_errors": "Our lab check was on faces of metals, clean and with atoms or small molecules. r²SCAN missed 19 measured shifts of the substrate's own top atoms by 0.07 eV on average, or 20% of their mean size (RPBE by 0.06 eV and PBEsol by 0.06 eV), and by 0.1 at most, and had the right sign in 15 of the 15 of 0.2 eV or more. It missed 34 binding energies by 0.20 eV on average, or 0.05% (RPBE by 0.26 eV and PBEsol by 0.27 eV), and by 0.7 at most. In a change of those from one species or surface to another it missed by 0.29 eV, or 23% of the changes' mean size. That met our own marks. On the molecules by which we chose the PAW files, r²SCAN's shifts differed on average from those of all-electron PySCF, whose whole core relaxes, by 0.03 eV for O (2%; 8 molecules; 0.05 eV in the final-state part alone). No all-electron calculation has tested the frozen core of Ir. In tests on Al, Cu or Ru, a line moved by 0.02 eV on average and 0.07 at most with the holes twice as far apart, at the same coverage (6 holes, in PBEsol); by 0.01 eV on average and 0.02 at most with a finer k-mesh (6 holes, in PBEsol); by 0.04 eV on average and 0.14 at most with a cutoff of 600 eV and exact projectors (6 holes, in r²SCAN). At the top of a tall species the holes' distance moved one by 0.11 eV. No thicker slab of a metal was tested. No shift of a surface species from a free molecule was checked against measurements, and such a one also has the error of the face's vacuum level. The lines are for this coverage, and include the field of the species in the other cells. In three PBEsol tests outside metals, a quarter of the coverage moved a line by 0.14 to 0.37 eV, or 14 to 27% of the species' change to the vacuum level. A line also depends on its structure: bonds 0.02 Å shorter moved one molecule's Hf 4f by 0.22 eV.", "substrate": {"about": "Its own lines are of a hole in a supercell of 64 atoms of the bulk crystal, at the slab's calculated lattice. The scales' crystals have lattices of their own, so even a pure metal's line can differ a little from the one that sets its scale.", "binding_energy_eV": {"Ir 4f7/2": {"r²SCAN": 60.81, "RPBE": 60.81, "PBEsol": 60.81}}, "clean_face's_work_function_eV": {"r²SCAN": 5.56, "RPBE": 5.35, "PBEsol": 5.64}, "work_function_with_the_species_in_r²SCAN_eV": 5.8}, "lines": [{"line": "O 1s", "atom": "O1", "which_is": "O in O2, bonded to O, and to Ir of the surface", "atoms_like_it_with_itself": 2, "bond_lengths_ang": {"O": [1.39], "surface Ir": [1.96]}, "height_over_the_clean_face's_outermost_heavy_atom_ang": 2.0, "binding_energy_eV": {"r²SCAN": 530.69, "RPBE": 530.84, "PBEsol": 531.03}, "shifts": [{"from": "free H2O's O bonded to 2 H", "eV": {"r²SCAN": -3.65, "RPBE": -3.71, "PBEsol": -3.23}, "initial-state_part_in_r²SCAN_eV": 2.92, "final-state_part_in_r²SCAN_eV": -6.57}], "in_r²SCAN": {"bader_charge_without_and_with_the_hole_e": [-0.34, -0.29], "species'_gain_of_bader_electrons_with_the_hole": 0.88, "correction_for_the_hole's_images_already_included_eV": 0.0}}, {"line": "Ir 4f7/2", "atom": "Ir2", "which_is": "surface Ir bonded to 9 Ir, and to O of the species", "atoms_like_it_with_itself": 2, "bond_lengths_ang": {"Ir": "2.68 to 2.78", "species O": [1.96]}, "height_over_the_clean_face's_outermost_heavy_atom_ang": 0.1, "binding_energy_eV": {"r²SCAN": 60.84, "RPBE": 60.83, "PBEsol": 60.84}, "shifts": [{"from": "the substrate's own line", "eV": {"r²SCAN": 0.03, "RPBE": 0.03, "PBEsol": 0.03}, "initial-state_part_in_r²SCAN_eV": -0.03, "final-state_part_in_r²SCAN_eV": 0.06}], "in_r²SCAN": {"bader_charge_without_and_with_the_hole_e": [0.24, 0.07], "correction_for_the_hole's_images_already_included_eV": 0.0}}], "agreement_of_the_functionals": {"shifts_whose_sign_they_agree_on": 1, "shifts_whose_sign_they_disagree_on": 0, "other_shifts_within_0.1_eV_of_zero_in_one_or_more": 1, "their_mean_span": "0.25 eV, or 13% of the shifts' mean size"}, "clean_face's_top_atoms'_binding_energies_in_r²SCAN_eV": ["Ir bonded to 9 Ir, 0.0 Å deep: 60.34", "Ir bonded to 12 Ir, 2.2 Å deep: 60.96"], "structure": {"about": "In Å, with z along the outward normal. The atoms with lines are numbered, and the rest of the species and the slab's nearest atoms follow.", "cell_ang": [[10.844, 0.0, 0.0], [-5.422, 9.391, 0.0], [0.0, 0.0, 19.0]], "atoms": ["O1 0.00 0.00 0.00", "Ir2 0.34 -0.56 -1.85", "O -0.70 1.20 0.00", "Ir -1.00 1.77 -1.85", "Ir 1.66 0.19 -4.11", "Ir 0.33 -2.11 -4.10", "Ir 3.07 -0.58 -1.96", "Ir 1.70 -2.93 -1.96", "Ir -1.03 -2.93 -1.97", "Ir 1.76 1.81 -1.99", "Ir -1.03 0.20 -4.14", "Ir -2.44 -0.61 -1.99"]}, "run_times": ["the ground state of a slab in VASP, in PBEsol and then RPBE and then r²SCAN (66 atoms): 1,543 s on 16 vCPUs (Intel Xeon).", "a core hole of a slab in VASP, in PBEsol and then RPBE and then r²SCAN, 2 runs (66 atoms): 1,324 to 2,106 s each on 16 vCPUs (AMD EPYC, Intel Xeon)."]}